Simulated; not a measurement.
{"formula": "BaClF", "space_group": "P4/nmm", "property": "the elastic constants, and the bulk, shear and Young's moduli", "method": {"name": "small strains, starting from the crystal as relaxed in vdW-DF3-opt2", "program": "VASP 6.6.1", "run_in": "vdW-DF3-opt2", "as_run": ["VASP strained the relaxed crystal, in vdW-DF3-opt2."], "in_general": "The cell is strained slightly along each independent direction, its atoms are relaxed, and the elastic constants are read from the stresses, in the ground state's own method and magnetic order. The moduli are Hill's means for a dense polycrystal at 0 K. They say how a perfect crystal gives at first, and nothing of when it yields or breaks. Our DFT code, VASP or ABINIT gives the forces and stresses, and our own scripts fit the constants to them. Outside our DFT code they also relax the atoms, and they correct VASP's stress for its cutoff."}, "notes": ["VASP strained the relaxed crystal, in vdW-DF3-opt2."], "structure": {"origin_choice": 2, "cell": {"a": 4.364, "c": 7.204}, "sites": [["Ba", "2c", 0.25, 0.25, 0.2058], ["Cl", "2c", 0.25, 0.25, 0.6479], ["F", "2a", 0.75, 0.25, 0]], "relaxed_in": "vdW-DF3-opt2", "starting_structure": "a measured one from the Crystallography Open Database"}, "values": {"bulk_modulus_in_GPa": 48, "shear_modulus_in_GPa": 21, "Young's_modulus_in_GPa": 55}, "notes_on_the_results": {"notes": ["Elastic constants in GPa (atoms relaxed under strains of about 1%, x along a and y in the plane of a and b): C₁₁ = 78.0, C₁₂ = 27.9, C₁₃ = 38.3, C₃₃ = 68.6, C₄₄ = 20.9, C₆₆ = 26.2.", "A polycrystal, by Hill's mean: bulk modulus 48.2 GPa, shear modulus 21.2 GPa, Young's modulus 55.5 GPa, Poisson's ratio 0.31."]}, "run_times": {"this_calculation": ["The learned potential PET-OMat, finite-difference Hessian to precondition DFT's relaxation, 4 runs (6 atoms): 11 to 13 s each on 4 vCPUs (AMD EPYC), summing to 47 s.", "VASP, vdW-DF3-opt2 relaxation in a fixed cell for the elastic constants, 4 runs (6 atoms, 128 k-points): from 81 s (2 steps) to 2.5 min (3 steps) on 16 vCPUs, summing to 7.1 min.", "Together these used 1.9 vCPU-hours."]}}